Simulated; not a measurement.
{"formula": "Na5Al3F14", "space_group": "P4/mnc", "property": "Bader charges", "method": {"name": "r²SCAN, with Bader's analysis of the density", "program": "our DFT code", "known_error": "In our tests on over 100 crystals, our DFT code's and VASP's mean charges of an element differed by 0.01 e in the median, and by about 0.3 e at most, in perchlorates, where our DFT code's match a calculation with all the electrons."}, "notes": ["A Bader charge is not an oxidation state: in a salt it's usually smaller, and in an alloy it also counts how the atoms share the space.", "Our own script averages the atoms' charges, and gives any maximum of the density on a bond between two like atoms of a non-metal or metalloid to those atoms.", "The remaining notes are on the crystal's structure and ground state.", "The gap of a halide in r²SCAN is typically 25 to 35% too narrow, by our tests."], "structure": {"cell": {"a": 6.952, "c": 10.375}, "sites": [["Na", "2a", 0, 0, 0], ["Na", "8g", 0.2199, 0.7199, 0.25], ["Al", "2b", 0, 0, 0.5], ["Al", "4c", 0, 0.5, 0], ["F", "4e", 0, 0, 0.3272], ["F", "8h", 0.2522, 0.5735, 0], ["F", "16i", 0.0413, 0.3197, 0.1207]], "relaxed_in": "r²SCAN", "starting_structure": "a measured one from the Crystallography Open Database"}, "values": {"mean_charges_e": {"Na": 0.91, "Al": 2.64, "F": -0.89}, "mean_basin_volumes_Å3": {"Na": 8.5, "Al": 3.0, "F": 14.2}}, "ground_state": {"method": "r²SCAN", "program": "our DFT code", "energy_above_hull_meV_per_atom": 0, "magnetic_order": "none"}, "run_times": {"this_property": ["Our DFT code, r²SCAN single point with Bader charges (44 atoms, 72 k-points): 16 s on 16 vCPUs (AMD EPYC)."]}}